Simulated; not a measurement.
{"formula": "CaNiOTe", "space_group": "P2_1/m", "property": "band gap and magnetic moments under pressure", "method": {"name": "r²SCAN, from cells of slightly less and more volume with the shape and atoms relaxed, at 0 K", "program": "dft", "known_error": "In our tests of r²SCAN on nine mostly stiff crystals without moments, the gap's dE/d ln V was on average 1.0 eV from the measured one and its dE/dP 7 meV per GPa, though a soft crystal's error per GPa can be many times that, and those tests say nothing of a magnet's slopes."}, "notes": ["The slopes leave out spin–orbit coupling, which can change them.", "The remaining notes are on the crystal's structure and ground state.", "r²SCAN can choose the wrong magnetic order, or give one to a crystal that really has none."], "caution": "Some of these results are doubtful; see the notes after them.", "structure": {"cell": {"a": 4.052, "b": 4.509, "c": 8.083, "beta": 90}, "sites": [["Ca", "2e", 0.2486, 0.25, 0.4464], ["Ni", "2e", 0.7269, 0.25, 0.8254], ["O", "2e", 0.7485, 0.25, 0.5838], ["Te", "2e", 0.7444, 0.25, 0.1407]], "relaxed_in": "r²SCAN", "starting_structure": "a calculated one from the Open Quantum Materials Database"}, "values": {"gap_slope_with_pressure_meV_per_GPa": -33.6, "gap_slope_with_log_volume_eV": 2.33, "least_direct_gap_slope_with_log_volume_eV": 1.25, "log_moment_slope_with_log_volume": 0.72, "hydrostatic_bulk_modulus_GPa": 69.3}, "ground_state": {"method": "r²SCAN", "program": "dft", "energy_above_hull_meV_per_atom": 198, "band_gap_eV": 0.38, "band_gap_with_spin_orbit_eV": 0.3, "magnetic_order": "antiferromagnetic"}, "notes_on_the_results": {"notes": ["With 1% less and more volume (steps of 0.01 in ln V), and the shape and atoms relaxed, in the same magnetic order, the pressure changes by +0.71 and −0.67 GPa, which is a bulk modulus of 69.3 GPa. Each 1% of volume changes a by 0.67%, b by 0.28% and c by 0.05%, and the angles too.", "The r²SCAN gap changes by −25 meV when squeezed and by +22 meV when stretched, so dE/d ln V is 2.33 eV and dE/dP is −33.6 meV per GPa.", "The least direct gap changes by −13 meV when squeezed and by +12 meV when stretched, so its dE/d ln V is 1.25 eV and its dE/dP is −18.0 meV per GPa.", "The integral of the spin density's size, which is 0.39 μB per atom, changes by −0.71% when squeezed and by +0.73% when stretched, so d ln m/d ln V is 0.72.", "Its elastic constants didn't settle whether the structure is mechanically stable, and these results are for it with its symmetry kept.", "The remaining notes are on the crystal's structure and ground state.", "The crystal's relaxation began in space group P4/nmm with 8 atoms in the primitive cell, and didn't keep that symmetry.", "Without a U, the gap in r²SCAN of a compound with moments on an open d shell can be several times too narrow."]}, "run_times": {"this_property": ["r²SCAN relaxation in a fixed cell, 9 runs (16 atoms, 140 k-points, spin-polarised): from 22 s (2 steps) to 46 s (5 steps) on 16 vCPUs (AMD EPYC), summing to 5.1 min.", "r²SCAN single point with band energies, 3 runs (16 atoms, 140 k-points, bands at 44 k-points, spin-polarised): 26 to 28 s each on 16 vCPUs (AMD EPYC), summing to 82 s.", "Together these used 1.7 vCPU-hours."]}}